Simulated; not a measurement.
{"formula": "TiTa2Mn", "space_group": "P4/mmm", "property": "relaxed structure and formation energy", "method": {"name": "r²SCAN", "program": "our DFT code", "known_error": "On alloys and other crystals with few anions or none in our tests, it missed measured formation enthalpies by 0.05 eV per atom and volumes by 1.5% on average. Its competing phases and elements may have used any of our builds. Put on one zero, their energies agreed within 0.13 meV per atom in nine of ten, but about one magnetic run in fifty ended in another state."}, "notes": ["A learned potential took the relaxation's first steps, and DFT finished it. No distortion of lower symmetry was looked for, except any that an order of spins or orbitals brings, so the crystal may be unstable against one.", "The values with spin–orbit coupling rest on a further run, with no atom moved. All the others leave it out. In our tests on six compounds, our DFT code and VASP differed by 0.01 eV per atom on average in the coupling's effect on the formation energy.", "The hull is built from a list of measured and predicted phases of these elements, in the same method. Most of those were relaxed by a learned potential and then loosely by DFT, which in a few left the potential's cell as it was.", "In our tests the cohesive energies of 22 transition metals missed by 0.4 eV per atom on average, and a compound carries its elements' errors in proportion.", "The states at the Fermi level are averaged over about 0.1 eV.", "The formation energy is relative to ω-Ti (lower in r²SCAN than its usual form), bcc Ta and antiferromagnetic δ-Mn (lower in r²SCAN than its usual form).", "Our list of phases has no other structure of this formula, so none was compared."], "values": {"formation_energy_eV_per_atom": -0.004, "energy_above_hull_meV_per_atom": 66, "cohesive_energy_eV_per_atom": 5.96, "band_gap_eV": 0.0, "states_at_fermi_level_per_eV_per_atom": 0.89, "unenhanced_sommerfeld_coefficient_mJ_per_K2_per_mol_of_atoms": 2.1, "density_g_per_cm3": 12.22, "volume_Å3_per_atom": 15.79, "magnetic_order": "none", "formation_energy_with_spin_orbit_eV_per_atom": -0.016, "band_gap_with_spin_orbit_eV": 0.0, "states_at_fermi_level_with_spin_orbit_per_eV_per_atom": 0.9, "dimensions_of_bonding": 3, "is_polar": false, "nearest_neighbours_Å": {"Ta–Mn": 2.64, "Ti–Ta": 2.85}, "neighbours": {"Ti": "8 Ta at 2.85 Å and 4 Ti at 3.07 Å", "Ta": "4 Mn at 2.64 Å, 4 Ti at 2.85 Å and 5 Ta (1 at 3.01 and 4 at 3.07 Å)", "Mn": "8 Ta at 2.64 Å and 4 Mn at 3.07 Å"}, "shortest_distances_of_other_pairs_Å": {"Ti–Mn": 3.36}, "lowest_mixture_of_other_formulas": [{"formula": "TiTa5Mn6", "space_group": "Cmmm", "share_of_atoms": 0.5, "formation_energy_eV_per_atom": -0.135, "structure_is_from": "Alexandria"}, {"formula": "Ta", "space_group": "P-42_1m", "share_of_atoms": 0.292, "formation_energy_eV_per_atom": -0.01, "lies_below_the_elements_reference": true, "structure_is_from": "the Materials Project"}, {"formula": "Ti", "share_of_atoms": 0.208}], "energy_above_that_mixture_meV_per_atom": 66}, "structure": {"cell": {"a": 3.066, "c": 6.717}, "sites": [["Ti", "1a", 0, 0, 0], ["Ta", "2h", 0.5, 0.5, 0.2757], ["Mn", "1b", 0, 0, 0.5]], "relaxed_in": "r²SCAN", "before_relaxation": {"source": "a calculated one from the Alexandria database", "space_group": "P4/mmm", "cell": {"a": 3.087, "c": 6.692}, "sites": [["Ti", "1a", 0, 0, 0], ["Ta", "2h", 0.5, 0.5, 0.2734], ["Mn", "1b", 0, 0, 0.5]]}}, "notes_on_the_results": {"notes": ["No lower state came from starting with parallel or opposed spins."]}, "run_times": {"relaxation_and_ground_state": ["The learned potential PET-OMat, first guess at the structure, which DFT may not use (4 atoms): 9 s on 4 vCPUs (Intel Xeon).", "Our DFT code, r²SCAN single point, 22 runs: from 5 s (4 atoms, 512 k-points, light settings) to 29 s (8 atoms, 216 k-points, spin-polarised, light settings) on 4 vCPUs (Intel Xeon), summing to 5.5 min.", "Our DFT code, r²SCAN single point (16 atoms, 128 k-points, spin-polarised, light settings): 31 s on 16 vCPUs (Intel Xeon).", "Our DFT code, r²SCAN relaxation, 3 runs (4 atoms): from 10 s (576 k-points, 5 steps) to 22 s (512 k-points, spin-polarised, 7 steps) on 4 vCPUs (Intel Xeon), summing to 51 s.", "Our DFT code, r²SCAN relaxation (4 atoms, 3,150 k-points, 5 steps): 8 s on 16 vCPUs (AMD EPYC).", "Our DFT code, r²SCAN single point, 3 runs (4 atoms, spin-polarised, light settings): from 16 s (432 k-points) to 20 s (512 k-points) on 4 vCPUs (Intel Xeon), summing to 56 s.", "Our DFT code, r²SCAN single point with band energies (4 atoms, 648 k-points, bands at 306 k-points): 10 s on 4 vCPUs (Intel Xeon).", "Our DFT code, r²SCAN single point with density of states (4 atoms, 2,250 k-points): 16 s on 4 vCPUs (Intel Xeon).", "Our DFT code, r²SCAN+SOC single point with density of states (4 atoms, 2,250 k-points): 10 s on 16 vCPUs (AMD EPYC).", "Together these used 45 vCPU-minutes."]}}